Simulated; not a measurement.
{"property": "hyperfine couplings of a paramagnetic defect, as ESR and ENDOR would see them", "host": "3C-SiC", "formula": "SiC", "defect": "Zn on a site of Si", "symbol": "Zn_Si", "charge": 1, "spin_S": "3/2", "method": "Every coupling is calculated by DFT, and not measured, in the plane-wave PAW program VASP 6.6.1 (a patched build), with the tensors as in Szász, Hornos, Marsman and Gali (Phys. Rev. B 88, 075202). Each is under its method's name: the screened hybrid HSE06; DD-PBE0, an unscreened hybrid with a share of 1/ε∞ = 0.153 of exact exchange (with ε∞ from r²SCAN in our DFT code); the meta-GGA r²SCAN; or the GGA PBEsol. With less exact exchange a trapped carrier tends to spread further. The cell has 216 sites, on r²SCAN's lattice from our DFT code, with the Γ point alone, a cutoff of 400 eV and the PAW files C, Si_GW and Zn_GW. The starting structure and the spin came from an earlier search over sites, shapes and spins, in r²SCAN and HSE06 in our DFT code. HSE06 relaxed it at that spin, aiming at forces under 0.05 eV/Å. Each method was then made self-consistent at that one structure and spin, from HSE06's orbitals. The contact term includes VASP's perturbative term for the core's polarisation at C, which VASP finds with a GGA's potential in every method. It leaves out the frozen core's polarisation at Si and Zn. The calculation is scalar-relativistic, with no spin–orbit coupling, and so has no g shift and no orbital term. It has no vibrations either. Nuclear spins, moments and abundances are from EasySpin's table, after Stone (IAEA INDC(NDS)-0658 and 0650). For Zn the quadrupole moment is from Stone's later table (INDC(NDS)-0833).", "lab_check": "For nuclei other than transition-metal guests' own, the method passed its check against 73 measured couplings of 45 centres: HSE06's median error in a coupling's size was 7%, with 65 within 30%. DD-PBE0's was 7%, r²SCAN's 10% and PBEsol's 19%. HSE06's median error in 16 measured quadrupole couplings' sizes was 8%, and 58 of 71 centres had the point group of their source's model. Signs weren't checked, and many of the measured values were read from abstracts or from others' tables. Another 8 measured centres have no finished calculation.", "known_error": "In tests in HSE06 on a few centres, the largest coupling of the atom with the most spin changed by up to 7% in a cell twice as large (5 centres, in SiC, AlN, Si₃N₄ and HfO₂), by up to 3% with a higher cutoff and finer grids (9 centres), and by under 1% when relaxed further (10). In the first two of those tests, weaker couplings changed by up to 11% and 6%. All of those were at the Γ point. For five more centres in smaller cells of InGaZnO₄, In₂O₃ and ZnO, three of them at a mean-value point, the higher cutoff and finer grids changed none by over 4%. In narrower gaps the spin reaches further, and the errors are larger: for Se⁺ in Si, in PBEsol, 512 sites on a mesh changed the nearest Si's coupling by about 20%, and a weaker one by over a factor of two. Each PAW file was tested on a few small radicals or free ions, against all-electron X2C in PySCF in the same functional, with the coupling's operator by our own code. Each isotope below has VASP's error in a for the worst test with s-like spin, and for the worst with pure p or d spin, whose a comes from polarisation alone, where there was such a test. Those errors are percentages of the all-electron HSE06 value, and a positive one lies on the side away from zero. With p or d spin, much of r²SCAN's and PBEsol's difference from HSE06 in a is this error in the core's treatment, so b and the atoms' spins compare the functionals more fairly. The field gradients weren't tested in that way. Quadrupole couplings of B, Zn, Ga, Ge and In may be somewhat off. Searching 47 defects again, with three times the random moves, found a state that was over 0.1 eV lower at 5 of their 154 stable charges (3%), all in oxides.", "definitions": "Couplings are for H = S·A·I, with the state's whole spin S, and include the sign of the isotope's magnetic moment. The isotropic part a is the contact term. The axial part b is half of the dipolar principal value of largest size, so an axial tensor has a + 2b along its axis and a − b across it. At g = 2, 28.0 MHz splits a line by 1 mT. Vzz is the electric field gradient's principal value of largest size, and η is |Vxx − Vyy|/|Vzz|. In the methods other than HSE06, b and Vzz are from the principal values whose axes lie nearest to HSE06's. An atom's spin is the net spin, in electrons, of all the space that is nearer to it than to any other atom, so a vacancy's is shared among its neighbours. The parts by angular momentum are those within its PAW sphere, which misses much of a diffuse orbital and can take in some of a neighbour's. Places are in Å from the defect's middle. They and the axes are in the Cartesian frame of the primitive cell below. A small v is a vacancy.", "notes": ["Another state, with Sz = 1/2, was relaxed too, and in HSE06 lies 0.18 eV above this one. That one has opposed spins, and so is a mixture of spin states, whose own energies usually lie further apart.", "No mesh was run in this host to show the one k-point's error. In most centres in 4H-SiC a mesh moves some shell's coupling by over a tenth in PBEsol, so some here are probably as rough."], "structure_in_HSE06": {"in_words": "One Zn lies on a 4-fold site of Si, with 4 C at 2.07 Å.", "atoms_as_element_x_y_z_spin": ["Zn 0.00 0.00 0.00 0.23", "C 1.19 1.19 1.19 0.44", "C -1.20 1.19 -1.19 0.44", "C 1.19 -1.19 -1.19 0.44", "C -1.20 -1.20 1.20 0.44"]}, "spin_on_all_atoms_by_element": {"HSE06": {"C": 2.67, "Si": 0.1, "Zn": 0.23}, "DD-PBE0": {"C": 2.64, "Si": 0.14, "Zn": 0.23}, "r²SCAN": {"C": 2.69, "Si": 0.1, "Zn": 0.22}, "PBEsol": {"C": 2.56, "Si": 0.23, "Zn": 0.21}}, "isotopes": {"⁶⁷Zn": {"I": "5/2", "γ/2π_MHz/T": 2.669, "Q_barn": 0.122, "natural_abundance_percent": 4.1, "tests_on_radicals": {"with s-like spin": {"all_electron_a_in_HSE06_MHz": 577, "VASP's_error_percent": {"HSE06": -2, "r²SCAN": -1, "PBEsol": 0}}, "VASP's_error_in_b_in_HSE06_percent": 3}}, "¹³C": {"I": "1/2", "γ/2π_MHz/T": 10.708, "natural_abundance_percent": 1.07, "tests_on_radicals": {"with s-like spin": {"all_electron_a_in_HSE06_MHz": 288, "VASP's_error_percent": {"HSE06": 1, "r²SCAN": 9, "PBEsol": 5}}, "with pure p spin": {"all_electron_a_in_HSE06_MHz": 83.2, "VASP's_error_percent": {"HSE06": 5, "r²SCAN": 40, "PBEsol": 19}}, "VASP's_error_in_b_in_HSE06_percent": 3}}, "²⁹Si": {"I": "1/2", "γ/2π_MHz/T": -8.465, "natural_abundance_percent": 4.6832, "tests_on_radicals": {"with s-like spin": {"all_electron_a_in_HSE06_MHz": -416, "VASP's_error_percent": {"HSE06": 1, "r²SCAN": -5, "PBEsol": 2}}, "with pure p spin": {"all_electron_a_in_HSE06_MHz": -145, "VASP's_error_percent": {"HSE06": 3, "r²SCAN": -15, "PBEsol": 8}}, "VASP's_error_in_b_in_HSE06_percent": -1}}}, "about_the_shells": "No symmetry was imposed on the runs. The approximate point group has those of the crystal's operations that keep the nearby atoms within 0.07 Å (0.2 Å in a flexible network, if its bonds match), and the main spins and their couplings within 15%, in HSE06 or on a mesh if one was run. Spins and tensors are averaged over it, since the supercell and its k-point often have less symmetry than the defect. Where they split like nuclei by more than that, the group found is too low. A shell is the nuclei of one element that lie about as far from the defect's middle and whose principal values match within about 5% of the largest, by symmetry or by chance. Its values are their mean, and its place, neighbours and axis are those of one of them. Only the defect's own atoms, those with the most spin and the most strongly coupled are given, and none that lies nearly as close to the defect's image in the next cell. The values are for one frozen structure, whose spin can be gathered on fewer atoms than ESR finds. A real centre that hops or tunnels between like distortions shows their average, and one on another of the host's sites may differ.", "approximate_point_group": "Td", "shells": [{"nucleus": "⁶⁷Zn", "count": 1, "role": "the defect's own", "place_Å": "0.00 0.00 0.00", "from_the_nearest_atom_with_the_most_spin_Å": 2.07, "neighbours": "4 C at 2.07 Å", "spin_on_each_atom": {"HSE06": 0.229, "DD-PBE0": 0.226, "r²SCAN": 0.217, "PBEsol": 0.207}, "spin_in_its_sphere_in_HSE06": {"s": -0.028, "p": 0.18, "d": 0.075}, "isotropic_a_MHz": {"DD-PBE0": -40.4, "r²SCAN": -40.0}, "axial_b_MHz": {"HSE06": 0.0, "DD-PBE0": 0.0, "r²SCAN": 0.0, "PBEsol": 0.0}, "quadrupole_coupling_eQVzz/h_MHz": {"HSE06": 0.0, "DD-PBE0": 0.0, "r²SCAN": 0.0, "PBEsol": 0.0}}, {"nucleus": "¹³C", "count": 4, "role": "the one with the most spin in HSE06", "place_Å": "-1.20 -1.20 1.20", "neighbours": "3 Si at 1.87 Å and 1 Zn at 2.07 Å", "spin_on_each_atom": {"HSE06": 0.438, "DD-PBE0": 0.407, "r²SCAN": 0.394, "PBEsol": 0.328}, "spin_in_its_sphere_in_HSE06": {"s": 0.013, "p": 0.242}, "isotropic_a_MHz": {"DD-PBE0": 9.91, "r²SCAN": 19.1}, "core's_part_of_a_in_HSE06_MHz": -16.7, "axial_b_MHz": {"HSE06": 12.7, "DD-PBE0": 11.6, "r²SCAN": 11.3, "PBEsol": 8.36}, "principal_values_in_HSE06_MHz": [37.2, -0.76, -0.76], "axis_of_b_in_HSE06": "0.58 0.58 -0.58"}, {"nucleus": "²⁹Si", "count": 12, "place_Å": "2.20 -2.20 0.02", "from_the_nearest_atom_with_the_most_spin_Å": 1.87, "neighbours": "4 C at 1.87 to 1.89 Å", "spin_on_each_atom": {"HSE06": 0.006, "DD-PBE0": 0.008, "r²SCAN": 0.005, "PBEsol": 0.012}, "spin_in_its_sphere_in_HSE06": {"s": -0.003, "p": -0.002, "d": 0.009}, "isotropic_a_MHz": {"DD-PBE0": 6.85, "r²SCAN": 6.96}, "axial_b_MHz": {"HSE06": -0.53, "DD-PBE0": -0.54, "r²SCAN": -0.51, "PBEsol": -0.49}, "principal_values_in_HSE06_MHz": [8.46, 8.19, 6.75], "axis_of_b_in_HSE06": "0.65 -0.65 0.39"}, {"nucleus": "¹³C", "count": 12, "place_Å": "3.28 -3.28 -1.09", "from_the_nearest_atom_with_the_most_spin_Å": 2.95, "neighbours": "4 Si at 1.89 Å", "spin_on_each_atom": {"HSE06": 0.051, "DD-PBE0": 0.052, "r²SCAN": 0.053, "PBEsol": 0.051}, "spin_in_its_sphere_in_HSE06": {"s": 0.002, "p": 0.031}, "isotropic_a_MHz": {"DD-PBE0": 2.85, "r²SCAN": 4.2}, "core's_part_of_a_in_HSE06_MHz": -2.09, "axial_b_MHz": {"HSE06": 1.93, "DD-PBE0": 1.95, "r²SCAN": 1.99, "PBEsol": 1.8}, "principal_values_in_HSE06_MHz": [7.08, 1.33, 1.24], "axis_of_b_in_HSE06": "0.67 -0.67 -0.31"}, {"nucleus": "²⁹Si", "count": 12, "place_Å": "4.36 -2.18 -2.18", "from_the_nearest_atom_with_the_most_spin_Å": 3.46, "neighbours": "4 C at 1.88 to 1.89 Å", "spin_on_each_atom": {"HSE06": -0.001, "DD-PBE0": -0.001, "r²SCAN": -0.001, "PBEsol": 0.0}, "spin_in_its_sphere_in_HSE06": {"s": -0.001, "p": -0.001, "d": 0.001}, "isotropic_a_MHz": {"DD-PBE0": 1.57, "r²SCAN": 1.9}, "axial_b_MHz": {"HSE06": -0.1, "DD-PBE0": -0.09, "r²SCAN": -0.1, "PBEsol": -0.08}, "principal_values_in_HSE06_MHz": [1.74, 1.64, 1.4], "axis_of_b_in_HSE06": "0.92 -0.28 -0.28"}, {"nucleus": "¹³C", "count": 12, "place_Å": "-5.45 5.45 -1.09", "from_the_nearest_atom_with_the_most_spin_Å": 6.02, "neighbours": "4 Si at 1.88 to 1.89 Å", "spin_on_each_atom": {"HSE06": 0.011, "DD-PBE0": 0.012, "r²SCAN": 0.013, "PBEsol": 0.015}, "spin_in_its_sphere_in_HSE06": {"p": 0.007}, "isotropic_a_MHz": {"DD-PBE0": 0.36, "r²SCAN": 0.81}, "core's_part_of_a_in_HSE06_MHz": -0.46, "axial_b_MHz": {"HSE06": 0.43, "DD-PBE0": 0.47, "r²SCAN": 0.52, "PBEsol": 0.53}, "principal_values_in_HSE06_MHz": [1.28, -0.05, 0.02], "axis_of_b_in_HSE06": "-0.71 0.71 -0.06"}, {"nucleus": "²⁹Si", "count": 12, "place_Å": "4.36 -4.37 0.01", "from_the_nearest_atom_with_the_most_spin_Å": 4.64, "neighbours": "4 C at 1.88 to 1.89 Å", "spin_on_each_atom": {"HSE06": 0.004, "DD-PBE0": 0.004, "r²SCAN": 0.004, "PBEsol": 0.005}, "spin_in_its_sphere_in_HSE06": {"p": 0.002, "d": 0.001}, "isotropic_a_MHz": {"HSE06": 0.4, "DD-PBE0": 0.43, "r²SCAN": 0.42}, "axial_b_MHz": {"PBEsol": -0.38}, "principal_values_in_HSE06_MHz": [0.83, 0.74, -0.37], "axis_of_b_in_HSE06": "0.64 -0.64 0.41"}, {"nucleus": "²⁹Si", "count": 6, "place_Å": "0.00 0.00 -4.36", "from_the_nearest_atom_with_the_most_spin_Å": 3.59, "neighbours": "4 C at 1.88 to 1.89 Å", "spin_on_each_atom": {"HSE06": 0.0, "DD-PBE0": 0.0, "r²SCAN": 0.0, "PBEsol": 0.0}, "isotropic_a_MHz": {"DD-PBE0": 0.6, "r²SCAN": 0.78}, "axial_b_MHz": {"HSE06": -0.12, "DD-PBE0": -0.11, "r²SCAN": -0.1, "PBEsol": -0.08}, "principal_values_in_HSE06_MHz": [0.77, 0.68, 0.37], "axis_of_b_in_HSE06": "0.00 0.00 1.00"}], "zero_field_splitting": {"about": "It's for H = D(Sz² − S(S+1)/3) + E(Sx² − Sy²), and has only the electrons' magnetic dipole interaction, in one spin-polarised determinant. That leaves out spin–orbit coupling, which matters beside heavier atoms, or where two spins share one atom or a diatomic. It isn't corrected for spin contamination, which can change it by tens of per cent. A D or an E under about 150 MHz can be wholly the supercell's, and where E is near D/3, D's sign means little. Unless symmetry makes it zero, a small E beside a large D is rough, and is given only as a bound. It missed its check against 8 measured centres in diamond, SiC and h-BN: HSE06's median error in D's size was 42%, with 6 too large, and PBEsol's was 23%.", "D_MHz": {"HSE06": 0, "DD-PBE0": 0, "r²SCAN": 0, "PBEsol": 0}, "size_of_E_MHz": {"HSE06": 0, "DD-PBE0": 0, "r²SCAN": 0, "PBEsol": 0}}, "agreement_between_methods": {"about": "Each is against HSE06. The overlap is 1 − Σ|s − s′|/Σ(|s| + |s′|) over all atoms, and is 1 where their spins are the same. The counts and the mean are over the shells above that have a principal value of 5 MHz or more in HSE06, and the mean is of the changes' sizes, in the principal value whose axis lies nearest to that of HSE06's largest.", "DD-PBE0": {"overlap_of_the_atoms'_spins": 0.96, "shells_with_the_same_sign_of_a": "4 of 4", "same_strongest_shell": true, "mean_change_in_the_largest_principal_value_percent": 12}, "r²SCAN": {"overlap_of_the_atoms'_spins": 0.94, "shells_with_the_same_sign_of_a": "4 of 4", "same_strongest_shell": false, "mean_change_in_the_largest_principal_value_percent": 15}, "PBEsol": {"overlap_of_the_atoms'_spins": 0.85, "shells_with_the_same_sign_of_a": "4 of 4", "same_strongest_shell": false, "mean_change_in_the_largest_principal_value_percent": 40}}, "host_crystal": {"space_group": "F-43m", "primitive_cell_Å": ["2.1783 -2.1783 0.0000", "-2.1783 0.0000 -2.1783", "2.1783 2.1783 0.0000"], "supercell_matrix": [[-3, 0, 3], [-3, 0, -3], [-3, -6, -3]], "nearest_image_Å": 13.1}, "run_times": ["a rough start in PBEsol or PBEsol+U, an HSE06 relaxation, and the couplings in HSE06 and then in the three other methods, in VASP (216 atoms): 6,870 s on 16 vCPUs (Intel Xeon).", "a rough start in PBEsol or PBEsol+U and an HSE06 relaxation of the other state, in VASP (216 atoms): 3,206 s on 16 vCPUs (Intel Xeon)."]}